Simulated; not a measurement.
{"formula": "LuMn6Ge6", "space_group": "P6/mmm", "property": "altermagnetism and spin splitting", "method": {"name": "r²SCAN", "program": "dft", "known_error": "Its classing of a given order agreed with a second analysis for all 137 antiferromagnets in our tests, so it is as sure as the calculated order and structure."}, "notes": ["The remaining notes are on the crystal's structure and ground state.", "r²SCAN can give a metal moments that are too large, or that the real one lacks, and can choose the wrong order."], "values": {"is_altermagnet": false, "largest_spin_moment_within_a_sphere_μB": 2.43, "best_other_order_less_best_altermagnet_meV_per_magnetic_atom": -187}, "measured": ["Measured: ordered moment 2.12 μB (for Mn, 2 K, neutron powder diffraction).", "Measured: ordered moment 1.86 μB (for Mn, 300 K, neutron powder diffraction)."], "structure": {"cell": {"a": 5.153, "c": 8.113}, "sites": [["Lu", "1a", 0, 0, 0], ["Mn", "6i", 0.5, 0, 0.2507], ["Ge", "2c", "1/3", "2/3", 0], ["Ge", "2d", "1/3", "2/3", 0.5], ["Ge", "2e", 0, 0, 0.3425]], "relaxed_in": "r²SCAN", "starting_structure": "a measured one from the Crystallography Open Database"}, "ground_state": {"method": "r²SCAN", "program": "dft", "energy_above_hull_meV_per_atom": 2, "magnetic_order": "antiferromagnetic"}, "notes_on_the_results": {"notes": ["In the calculated order, spins are parallel out to 4.04 Å, and opposed in all of the Mn–Mn pairs at 4.07 Å and in none at 4.46 Å. The real crystal's pattern can be another.", "It isn't an altermagnet, since a translation takes one spin's atoms to the other's, which makes the two spins' bands the same at every k-point. Of the orders that were searched, the best altermagnet lies 187 meV per Mn higher. That compares the best order of each sort on the structure and k-points of the search's rougher runs, and so leaves out what each gains by relaxing."]}}